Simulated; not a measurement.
{"series": "A molecule breaks one of a surface atom's bonds (the etchant: Br₂; the proton's relay: none; the surface: Si(110), with one H on each top Si atom; the site: 1; the bond: to *SiH (a chain bond); the atom's bonds to the solid: 3)", "what_changes": "the atom's end groups", "about": "These values are gathered from the members' own records, and the series may have further members that aren't given here. A pair of members is compared in the methods that have both. The methods disagree on it if two put it in opposite orders, each by more than any stated margin, and it's otherwise too close to tell if one is within that margin. Signs are counted likewise. A percentage is null where the mean size is within the margin. Agreement between methods doesn't show that they're right.", "quantities": [{"quantity": "the adsorption energy, in eV", "methods_and_checks": ["Plane-wave PAW DFT on slabs in VASP 6.6.1, with no zero-point terms. A learned potential proposed the structures, r²SCAN+rVV10 converged them, and any other method is a single point on those. Where 17 saddles from the same search were set against experiments, mostly for small molecules on silicon and metals, r²SCAN+rVV10's energy from the gas was off by 0.38 eV on average (70% of their mean size), and too low in 16. Against seven measured activation energies of eliminations from silanes, halodisilanes and germanes in the gas, r²SCAN+rVV10 with zero-point terms was off by 0.18 eV on average (8%), and missed our mark on the changes between like reactions (0.28 eV off, or about 100% of their mean size). On those molecules ωB97M-V (7%) and CCSD(T) (5%) met our marks. The highest step of one atom's removal didn't predict the measured activation energies of eight whole etches of Si and SiO₂, and missed our mark. Three of those, all by halogens or their atoms, had a stage for which no path to a stable product was found, and the other five were off by 0.8 eV on average (about 80%). These checks, and any counts of repeated searches, are from calculations in our DFT code, another code. The quickest 26 of 28 steps that were searched afresh in both codes had the same sort of outcome, though in one a search found only a part of the path. Their r²SCAN+rVV10 barriers and other energies differed by a mean 0.018 eV (under 2%), and by at most 0.05 eV but for two reaction energies (0.13 and 0.28 eV), whose searches probably found different products. The other 2 weren't compared. RPBE has no dispersion term, so can put a state that dispersion binds, as it does a large adsorbed molecule, far too high. The methods' agreement is therefore also counted without it."], "members": [{"member": "Br", "note": "Its own record lists a doubt. A search for the etchant's first reaction there has a record of its own. In its product one of the etchant's halogens bridges two atoms.", "r²SCAN+rVV10": -0.33, "HSE06-D3(BJ)": -0.36, "rev-vdW-DF2": -0.38, "RPBE": 0.0}, {"member": "H", "note": "Its own record lists a doubt. A search for the etchant's first reaction there has a record of its own.", "r²SCAN+rVV10": -0.3, "HSE06-D3(BJ)": -0.33, "rev-vdW-DF2": -0.34, "RPBE": 0.01}], "agreement": {"margin": 0.03, "all methods but RPBE": {"on_each_member's_sign": {"agree": 2, "disagree": 0}, "on_each_pair's_order": {"agree": 0, "disagree": 0, "too_close_to_tell": 1}}, "all methods": {"on_each_member's_sign": {"agree": 0, "disagree": 0, "too_close_to_tell": 2}, "on_each_pair's_order": {"agree": 0, "disagree": 0, "too_close_to_tell": 1}}, "HSE06-D3(BJ) against r²SCAN+rVV10": {"on_each_member's_sign": {"agree": 2, "disagree": 0}, "on_each_pair's_order": {"agree": 0, "disagree": 0, "too_close_to_tell": 1}, "mean_difference": -0.03, "mean_absolute_difference_as_percent_of_the_mean_size": 9.5, "mean_absolute_difference_in_changes_between_members_as_percent_of_their_mean_size": 0.0}, "rev-vdW-DF2 against r²SCAN+rVV10": {"on_each_member's_sign": {"agree": 2, "disagree": 0}, "on_each_pair's_order": {"agree": 0, "disagree": 0, "too_close_to_tell": 1}, "mean_difference": -0.045, "mean_absolute_difference_as_percent_of_the_mean_size": 14.3, "mean_absolute_difference_in_changes_between_members_as_percent_of_their_mean_size": 33.3}, "RPBE against r²SCAN+rVV10": {"on_each_member's_sign": {"agree": 0, "disagree": 0, "too_close_to_tell": 2}, "on_each_pair's_order": {"agree": 0, "disagree": 0, "too_close_to_tell": 1}, "mean_difference": 0.32, "mean_absolute_difference_as_percent_of_the_mean_size": 101.6, "mean_absolute_difference_in_changes_between_members_as_percent_of_their_mean_size": 66.7}}}, {"quantity": "the reaction energy, in eV", "methods_and_checks": ["Plane-wave PAW DFT on slabs in VASP 6.6.1, with no zero-point terms. A learned potential proposed the structures, r²SCAN+rVV10 converged them, and any other method is a single point on those. Where 17 saddles from the same search were set against experiments, mostly for small molecules on silicon and metals, r²SCAN+rVV10's energy from the gas was off by 0.38 eV on average (70% of their mean size), and too low in 16. Against seven measured activation energies of eliminations from silanes, halodisilanes and germanes in the gas, r²SCAN+rVV10 with zero-point terms was off by 0.18 eV on average (8%), and missed our mark on the changes between like reactions (0.28 eV off, or about 100% of their mean size). On those molecules ωB97M-V (7%) and CCSD(T) (5%) met our marks. The highest step of one atom's removal didn't predict the measured activation energies of eight whole etches of Si and SiO₂, and missed our mark. Three of those, all by halogens or their atoms, had a stage for which no path to a stable product was found, and the other five were off by 0.8 eV on average (about 80%). These checks, and any counts of repeated searches, are from calculations in our DFT code, another code. The quickest 26 of 28 steps that were searched afresh in both codes had the same sort of outcome, though in one a search found only a part of the path. Their r²SCAN+rVV10 barriers and other energies differed by a mean 0.018 eV (under 2%), and by at most 0.05 eV but for two reaction energies (0.13 and 0.28 eV), whose searches probably found different products. The other 2 weren't compared. RPBE has no dispersion term, so can put a state that dispersion binds, as it does a large adsorbed molecule, far too high. The methods' agreement is therefore also counted without it."], "members": [{"member": "Br", "note": "Its own record lists a doubt. A search for the etchant's first reaction there has a record of its own. It's to the lowest product found.", "r²SCAN+rVV10": -0.65, "HSE06-D3(BJ)": -0.82, "rev-vdW-DF2": -0.59, "RPBE": 0.46}, {"member": "H", "note": "Its own record lists a doubt. A search for the etchant's first reaction there has a record of its own. It's to the lowest product found. The first search's product gives -1.19 eV in r²SCAN+rVV10.", "r²SCAN+rVV10": -1.75, "HSE06-D3(BJ)": -1.91, "rev-vdW-DF2": -1.58, "RPBE": -0.66}], "agreement": {"margin": 0.03, "all methods but RPBE": {"on_each_member's_sign": {"agree": 2, "disagree": 0}, "on_each_pair's_order": {"agree": 1, "disagree": 0}}, "all methods": {"on_each_member's_sign": {"agree": 1, "disagree": 1}, "on_each_pair's_order": {"agree": 1, "disagree": 0}}, "HSE06-D3(BJ) against r²SCAN+rVV10": {"on_each_member's_sign": {"agree": 2, "disagree": 0}, "on_each_pair's_order": {"agree": 1, "disagree": 0}, "mean_difference": -0.165, "mean_absolute_difference_as_percent_of_the_mean_size": 13.7, "mean_absolute_difference_in_changes_between_members_as_percent_of_their_mean_size": 0.9}, "rev-vdW-DF2 against r²SCAN+rVV10": {"on_each_member's_sign": {"agree": 2, "disagree": 0}, "on_each_pair's_order": {"agree": 1, "disagree": 0}, "mean_difference": 0.115, "mean_absolute_difference_as_percent_of_the_mean_size": 9.6, "mean_absolute_difference_in_changes_between_members_as_percent_of_their_mean_size": 10.0}, "RPBE against r²SCAN+rVV10": {"on_each_member's_sign": {"agree": 1, "disagree": 1}, "on_each_pair's_order": {"agree": 1, "disagree": 0}, "mean_difference": 1.1, "mean_absolute_difference_as_percent_of_the_mean_size": 91.7, "mean_absolute_difference_in_changes_between_members_as_percent_of_their_mean_size": 1.8}}}]}